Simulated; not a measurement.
{"series": "Binding of F⁻, to give V(IV) with n × fluoride, at a net charge of +2 − n", "what_changes": "the number of ligands, n", "about": "These values are gathered from the members' own records, and the series may have further members that aren't given here. A pair of members is compared in the methods that have both. The methods disagree on it if two put it in opposite orders, each by more than any stated margin, and it's otherwise too close to tell if one is within that margin. Signs are counted likewise. A percentage is null where the mean size is within the margin. Agreement between methods doesn't show that they're right.", "quantities": [{"quantity": "log₁₀ K of binding, with 12 outer waters", "methods_and_checks": ["Single points in def2-TZVPD and SMD water, with any CCSD(T) in a local approximation (DLPNO) and near its basis limit, on B3LYP-D4's structures and vibrations of the lowest forms that a learned potential proposed, at 25 °C. Any CCSD(T) has ωB97M-V's outer waters. All methods share their arrangements, which scatter by about 6 kJ/mol a solute, so small differences between members may be chance. Against 553 binding constants that were measured, or follow from measured constants, ωB97M-V's values with 12 outer waters were 2.5 powers of ten off on average (50% of their mean size), with a mean error of +1.8. The other methods' average misses were: PBE0-D3(BJ) 3.3, r²SCAN-D4 2.9, CCSD(T) 2.5 (on 131). Between like-charged cases that differ only in the ion or the ligand, the 2741 changes were off by 67% of their measured mean size, and 92% of the 1754 of a power of ten or more had the right sign. Within one oxidation state, the 2708 changes were off by 67% of their measured mean size, and 92% of the 1736 of a power of ten or more had the right sign. The check of ωB97M-V, whose marks were 2 powers of ten, 50% and 85%, was missed."], "members": [{"member": "n = 1", "note": "[VO(H₂O)₅]²⁺ + F⁻ ⇌ [VOF(H₂O)₄]⁺ + H₂O. Its record lists a doubt.", "ωB97M-V": 5.3, "PBE0-D3(BJ)": 5.2, "r²SCAN-D4": 5.5}, {"member": "n = 2", "note": "[VOF(H₂O)₄]⁺ + F⁻ ⇌ [VOF₂(H₂O)₃] + H₂O.", "ωB97M-V": 2.7, "PBE0-D3(BJ)": 2.4, "r²SCAN-D4": 2.3}, {"member": "n = 3", "note": "[VOF₂(H₂O)₃] + F⁻ ⇌ [VOF₃(H₂O)]⁻ + 2 H₂O.", "ωB97M-V": 1.1, "PBE0-D3(BJ)": 2.7, "r²SCAN-D4": 1.7}, {"member": "n = 4", "note": "[VOF₃(H₂O)]⁻ + F⁻ ⇌ [VOF₄(H₂O)]²⁻.", "ωB97M-V": 3.0, "PBE0-D3(BJ)": 0.1, "r²SCAN-D4": 2.1}, {"member": "n = 5", "note": "[VOF₄(H₂O)]²⁻ + F⁻ ⇌ [VOF₅]³⁻ + H₂O.", "ωB97M-V": -3.3, "PBE0-D3(BJ)": -4.8, "r²SCAN-D4": -4.5}], "agreement": {"margin": 0.5, "all methods": {"on_each_member's_sign": {"agree": 4, "disagree": 0, "too_close_to_tell": 1}, "on_each_pair's_order": {"agree": 7, "disagree": 1, "too_close_to_tell": 2}}, "PBE0-D3(BJ) against ωB97M-V": {"on_each_member's_sign": {"agree": 4, "disagree": 0, "too_close_to_tell": 1}, "on_each_pair's_order": {"agree": 7, "disagree": 1, "too_close_to_tell": 2}, "mean_difference": -0.64, "mean_absolute_difference_as_percent_of_the_mean_size": 41.6, "mean_absolute_difference_in_changes_between_members_as_percent_of_their_mean_size": 54.5}, "r²SCAN-D4 against ωB97M-V": {"on_each_member's_sign": {"agree": 5, "disagree": 0}, "on_each_pair's_order": {"agree": 8, "disagree": 0, "too_close_to_tell": 2}, "mean_difference": -0.34, "mean_absolute_difference_as_percent_of_the_mean_size": 21.4, "mean_absolute_difference_in_changes_between_members_as_percent_of_their_mean_size": 24.6}}}, {"quantity": "log₁₀ K of binding, with no outer waters", "methods_and_checks": ["Single points in def2-TZVPD and SMD water, with any CCSD(T) in a local approximation (DLPNO) and near its basis limit, on B3LYP-D4's structures and vibrations of the lowest forms that a learned potential proposed, at 25 °C. Each species' form was chosen by ωB97M-V, allowing for outer waters, and so needn't be its lowest without them, or in another method. Against 553 binding constants that were measured, or follow from measured constants, ωB97M-V's values with no outer waters were 9.3 powers of ten off on average (185% of their mean size), with a mean error of +9.3. The other methods' average misses were: PBE0-D3(BJ) 10.0, r²SCAN-D4 10.1, LC-ωPBE-D3(BJ) 10.4, CCSD(T) 9.1 (on 188). Between like-charged cases that differ only in the ion or the ligand, the 2741 changes were off by 121% of their measured mean size, and 93% of the 1754 of a power of ten or more had the right sign. Within one oxidation state, the 2708 changes were off by 120% of their measured mean size, and 93% of the 1736 of a power of ten or more had the right sign. The check of ωB97M-V, whose marks were 2 powers of ten, 50% and 85%, was missed."], "members": [{"member": "n = 1", "note": "[VO(H₂O)₅]²⁺ + F⁻ ⇌ [VOF(H₂O)₄]⁺ + H₂O. Its record lists a doubt.", "ωB97M-V": 22.0, "PBE0-D3(BJ)": 22.3, "r²SCAN-D4": 23.9, "LC-ωPBE-D3(BJ)": 21.0}, {"member": "n = 2", "note": "[VOF(H₂O)₄]⁺ + F⁻ ⇌ [VOF₂(H₂O)₃] + H₂O.", "ωB97M-V": 18.8, "PBE0-D3(BJ)": 18.9, "r²SCAN-D4": 20.3, "LC-ωPBE-D3(BJ)": 17.9}, {"member": "n = 3", "note": "[VOF₂(H₂O)₃] + F⁻ ⇌ [VOF₃(H₂O)]⁻ + 2 H₂O.", "ωB97M-V": 17.5, "PBE0-D3(BJ)": 18.6, "r²SCAN-D4": 18.7, "LC-ωPBE-D3(BJ)": 17.5}, {"member": "n = 4", "note": "[VOF₃(H₂O)]⁻ + F⁻ ⇌ [VOF₄]²⁻ + H₂O.", "ωB97M-V": 11.5, "PBE0-D3(BJ)": 11.4, "r²SCAN-D4": 12.3, "LC-ωPBE-D3(BJ)": 10.8}, {"member": "n = 5", "note": "[VOF₄]²⁻ + F⁻ ⇌ [VOF₅]³⁻.", "ωB97M-V": -1.0, "PBE0-D3(BJ)": -2.5, "r²SCAN-D4": -0.3, "LC-ωPBE-D3(BJ)": -2.8}], "agreement": {"margin": 0.5, "all methods": {"on_each_member's_sign": {"agree": 4, "disagree": 0, "too_close_to_tell": 1}, "on_each_pair's_order": {"agree": 9, "disagree": 0, "too_close_to_tell": 1}}, "PBE0-D3(BJ) against ωB97M-V": {"on_each_member's_sign": {"agree": 5, "disagree": 0}, "on_each_pair's_order": {"agree": 9, "disagree": 0, "too_close_to_tell": 1}, "mean_difference": -0.02, "mean_absolute_difference_as_percent_of_the_mean_size": 4.4, "mean_absolute_difference_in_changes_between_members_as_percent_of_their_mean_size": 10.5}, "r²SCAN-D4 against ωB97M-V": {"on_each_member's_sign": {"agree": 4, "disagree": 0, "too_close_to_tell": 1}, "on_each_pair's_order": {"agree": 10, "disagree": 0}, "mean_difference": 1.22, "mean_absolute_difference_as_percent_of_the_mean_size": 8.6, "mean_absolute_difference_in_changes_between_members_as_percent_of_their_mean_size": 5.8}, "LC-ωPBE-D3(BJ) against ωB97M-V": {"on_each_member's_sign": {"agree": 5, "disagree": 0}, "on_each_pair's_order": {"agree": 9, "disagree": 0, "too_close_to_tell": 1}, "mean_difference": -0.88, "mean_absolute_difference_as_percent_of_the_mean_size": 6.2, "mean_absolute_difference_in_changes_between_members_as_percent_of_their_mean_size": 7.3}}}, {"quantity": "the product's shortest bond from the centre to that ligand, in Å", "methods_and_checks": ["B3LYP-D4 in C-PCM water, with no outer waters. Each species' form was chosen by ωB97M-V, allowing for outer waters, and so needn't be its lowest without them, or in another method."], "members": [{"member": "n = 1", "note": "In [VOF(H₂O)₄]⁺.", "B3LYP-D4": 1.846}, {"member": "n = 2", "note": "In [VOF₂(H₂O)₃].", "B3LYP-D4": 1.881}, {"member": "n = 3", "note": "In [VOF₃(H₂O)]⁻.", "B3LYP-D4": 1.872}, {"member": "n = 4", "note": "In [VOF₄]²⁻.", "B3LYP-D4": 1.904}, {"member": "n = 5", "note": "In [VOF₅]³⁻.", "B3LYP-D4": 1.963}]}]}